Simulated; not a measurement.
{"series": "Core levels of the products of the adsorption of the hydrides of Ge, As, Se and Br on bare GaN(10-10)", "what_changes": "the element", "about": "These values are gathered from the members' own records, and the series may have further members that aren't given here. A pair of members is compared in the methods that have both. The methods disagree on it if two put it in opposite orders, each by more than any stated margin, and it's otherwise too close to tell if one is within that margin. Signs are counted likewise. A percentage is null where the mean size is within the margin. Agreement between methods doesn't show that they're right.", "quantities": [{"quantity": "shift of the named atom's line from the free molecule's, in eV", "methods_and_checks": ["Plane-wave PAW DFT in VASP 6.6.1, as the difference of total energies with and without a core hole, corrected on a surface for the hole's periodic images. Each functional takes the same structure, which r²SCAN+rVV10 in our DFT code relaxed, mostly from a learned potential's proposal. Each element's binding energies are tied to one measured line, so the functionals' agreement on their size shows little, and it's their changes between members that test them. The runs have a frozen core, and on our test molecules r²SCAN's 2p shifts of Al, Si, P and S were on average 6 to 7% larger than all-electron PySCF's, by up to 0.6 eV, and some metals' were off by as large a share or more. A small shift whose initial- and final-state parts nearly cancel can be off by a larger one. A member with unlike atoms of an element gives the sort that its note names. Unless the quantity names an element, that atom can be of another element from one member to the next, as the one that binds comes first. Outside metals each face has its own zero, its vacuum level, so a change of binding energy between faces includes that of their potentials, and spectra wouldn't show it as it stands. Members can differ in their site and coverage, and their own records have the known errors."], "members": [{"member": "GeH4", "note": "3d5/2 of Ge in GeH3, bonded to 3 H, and to N of the surface; counted from free GeH4's Ge bonded to 4 H; its sort is unchecked against measurements", "r²SCAN": -0.82, "HSE06": -0.78, "PBEsol": -0.87}, {"member": "HBr", "note": "3d5/2 of Br, bonded to Ga of the surface; counted from free HBr's Br bonded to H; its sort is unchecked against measurements", "r²SCAN": -3.66, "HSE06": -3.7, "PBEsol": -3.6}], "agreement": {"margin": 0.1, "all methods": {"on_each_member's_sign": {"agree": 2, "disagree": 0}, "on_each_pair's_order": {"agree": 1, "disagree": 0}}, "HSE06 against r²SCAN": {"on_each_member's_sign": {"agree": 2, "disagree": 0}, "on_each_pair's_order": {"agree": 1, "disagree": 0}, "mean_difference": 0.0, "mean_absolute_difference_as_percent_of_the_mean_size": 1.8, "mean_absolute_difference_in_changes_between_members_as_percent_of_their_mean_size": 2.8}, "PBEsol against r²SCAN": {"on_each_member's_sign": {"agree": 2, "disagree": 0}, "on_each_pair's_order": {"agree": 1, "disagree": 0}, "mean_difference": 0.005, "mean_absolute_difference_as_percent_of_the_mean_size": 2.5, "mean_absolute_difference_in_changes_between_members_as_percent_of_their_mean_size": 3.9}}}, {"quantity": "shift from the substrate's own line, of a surface atom that the species has changed, in eV", "methods_and_checks": ["Plane-wave PAW DFT in VASP 6.6.1, as the difference of total energies with and without a core hole, corrected on a surface for the hole's periodic images. Each functional takes the same structure, which r²SCAN+rVV10 in our DFT code relaxed, mostly from a learned potential's proposal. Each element's binding energies are tied to one measured line, so the functionals' agreement on their size shows little, and it's their changes between members that test them. The runs have a frozen core, and on our test molecules r²SCAN's 2p shifts of Al, Si, P and S were on average 6 to 7% larger than all-electron PySCF's, by up to 0.6 eV, and some metals' were off by as large a share or more. A small shift whose initial- and final-state parts nearly cancel can be off by a larger one. A member with unlike atoms of an element gives the sort that its note names. Unless the quantity names an element, that atom can be of another element from one member to the next, as the one that binds comes first. Outside metals each face has its own zero, its vacuum level, so a change of binding energy between faces includes that of their potentials, and spectra wouldn't show it as it stands. Members can differ in their site and coverage, and their own records have the known errors."], "members": [{"member": "GeH4", "note": "1s of surface N bonded to 3 Ga, and to Ge of the species; its sort is unchecked against measurements", "r²SCAN": 0.58, "HSE06": 0.59, "PBEsol": 0.53}, {"member": "HBr", "note": "2p3/2 of surface Ga bonded to 3 N, and to Br of the species; its sort is unchecked against measurements", "r²SCAN": 0.59, "HSE06": 0.63, "PBEsol": 0.55}], "agreement": {"margin": 0.1, "all methods": {"on_each_member's_sign": {"agree": 2, "disagree": 0}, "on_each_pair's_order": {"agree": 0, "disagree": 0, "too_close_to_tell": 1}}, "HSE06 against r²SCAN": {"on_each_member's_sign": {"agree": 2, "disagree": 0}, "on_each_pair's_order": {"agree": 0, "disagree": 0, "too_close_to_tell": 1}, "mean_difference": 0.025, "mean_absolute_difference_as_percent_of_the_mean_size": 4.3, "mean_absolute_difference_in_changes_between_members_as_percent_of_their_mean_size": null}, "PBEsol against r²SCAN": {"on_each_member's_sign": {"agree": 2, "disagree": 0}, "on_each_pair's_order": {"agree": 0, "disagree": 0, "too_close_to_tell": 1}, "mean_difference": -0.045, "mean_absolute_difference_as_percent_of_the_mean_size": 7.7, "mean_absolute_difference_in_changes_between_members_as_percent_of_their_mean_size": null}}}]}